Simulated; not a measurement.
{"formula": "Rb2TeBr6", "space_group": "Fm-3m", "property": "orbital make-up of the electronic states", "method": {"name": "r²SCAN+rVV10, with Löwdin's projections of the states", "program": "our DFT code", "known_error": "In our tests on 61 crystals, our DFT code and VASP agreed within 0.05 eV on a centre and 1 point on a share nine times in ten, but another choice of orbitals often changes a share by 10 to 60% of itself, and typically moves a centre by 0.1 eV, or by 0.3 for an early metal's d and 0.7 for a metal's p."}, "notes": ["Our DFT code projects the states on free atoms' orbitals, made orthogonal by Löwdin's method, and our own script averages over energy, so counts and shares are approximate.", "A shell's centre is the mean energy of the middle 80% of its filled states, over all its element's atoms, and its marks are the means around their 10% and 90% points. Its count includes its share of the bonds, so a formally empty shell has one too.", "Energies are from the valence-band top, and states are counted down to −17 eV. A shell may have gaps between its marks, so its centre is a mean and needn't be a level. Weight in a distant band can pull a mark far out, and the centre too.", "The shares of the highest filled and the lowest empty state are means over any states that are degenerate with them. Those within 0.3 eV can differ, since a flatter band nearby can outweigh that state.", "The rest of the states lies in shells that aren't named, such as most elements' outer s, or in no orbital, as between the atoms. Most metals' empty p shells aren't projected on, so their neighbours' counts and shares take in part of that weight.", "These states are calculated without spin–orbit coupling, which would split Br 4p, Rb 4p and Te 5p.", "The remaining notes are on the crystal's structure and ground state.", "The gap of a halide in r²SCAN+rVV10 is typically 25 to 35% too narrow, by our tests."], "structure": {"cell": {"a": 10.701}, "sites": [["Rb", "8c", 0.25, 0.25, 0.25], ["Te", "4a", 0, 0, 0], ["Br", "24e", 0.2528, 0, 0]], "relaxed_in": "r²SCAN+rVV10", "starting_structure": "a calculated one from the Materials Project"}, "values": {"filled_shells": {"Rb 4p": {"electrons_per_atom": 6.0, "centre_eV": -9.88, "lower_mark_eV": -9.9, "upper_mark_eV": -9.8}, "Te 5s": {"electrons_per_atom": 2.0, "centre_eV": -10.87, "lower_mark_eV": -15.3, "upper_mark_eV": -1.5}, "Te 5p": {"electrons_per_atom": 2.9, "centre_eV": null, "lower_mark_eV": null, "upper_mark_eV": -4.1}, "Br 4p": {"electrons_per_atom": 5.4, "centre_eV": -1.78, "lower_mark_eV": -3.8, "upper_mark_eV": -0.8}}, "shares_within_0.3_eV_of_the_valence_band_top_percent": {"Br 4p": 84, "Te 5s": 15, "the rest": 1}, "shares_within_0.3_eV_of_the_conduction_band_bottom_percent": {"Te 5p": 53, "Br 4p": 39, "the rest": 8}, "shares_of_the_highest_filled_state_percent": {"Br 4p": 85, "Te 5s": 15}, "shares_of_the_lowest_empty_state_percent": {"Te 5p": 55, "Br 4p": 36, "the rest": 9}}, "ground_state": {"method": "r²SCAN+rVV10", "program": "our DFT code", "energy_above_hull_meV_per_atom": 0, "magnetic_order": "none"}, "notes_on_the_results": {"notes": ["Part of Te 5p lies far down, among the s bands, which pull its lower mark down to −12.1 eV, and can pull its centre too, which comes out at −5.10 eV, so neither is given as a value.", "The highest energy at which Rb 4p holds most of the states is −9.82 eV, and the next band begins 4.80 eV above that."]}, "run_times": {"this_property": ["Our DFT code, r²SCAN+rVV10 single point with density of states (9 atoms, 4×4×4 k-mesh, 9×9×9 k-mesh for the density of states): 9 s on 16 vCPUs (AMD EPYC)."]}}